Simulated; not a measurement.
{"defect": "In in place of P (an antisite)", "place": "1.2 Å into the InP from interface 2, the lower cation-terminated (001) face of InP under HfO₂", "stack": "HfO₂ on In-terminated InP(001)", "series": ["In on the P site of InP in a stack of HfO₂ on In-terminated InP(001), by its depth at interface 2, the lower cation-terminated (001) face of InP under HfO₂"], "model": "The clean cell has 221 atoms and is 11.8 × 11.8 Å in the plane. It repeats 16 Å of InP and 12 Å of amorphous HfO₂, with no vacuum. The cell is a periodic stack of 16 Å of InP(001), at its own r²SCAN lattice in the plane, and 12 Å of amorphous HfO₂, of about 9.7 g/cm³. The channel's two faces have 36 In–O and 2 In–H bonds. Two of the crystal's own bonds beside them have opened. The film has just enough oxygen to close every shell. The learned potentials NEP89 and PET-MAD melted the film and cooled it over about 160 ps, with restraints that kept the faces' chosen bonds, the layers and a small dipole, and kept it from crystallising. It was chosen from several such quenches for a clean gap and a weak field in the channel, in r²SCAN. r²SCAN made and undid 24 defects in it, to let it settle, and relaxed its atoms and its period. A real interface has many local structures, and this is only one model.", "method": "Plane-wave PAW DFT in our DFT code, with waves that fade out about a cutoff of 510 eV and end at 561, the one k-point (¼, ¼, ¼) and 0.01 eV of Gaussian smearing. The meta-GGA r²SCAN and the screened hybrid HSE06 each relaxed all the atoms, at a fixed lattice. The learned potential PET-MAD, which knows no charge, relaxed 48 starts near this site and proposed 14 forms. Rough neutral single points, and then the relaxed states' orbitals, suggested which charges could be stable with the Fermi level between about -1.5 and 2.9 eV on HSE06's scale below. No charge past ±4 was tried, nor past ±2 in a cell that differs from the clean one only by an O atom or an added H. r²SCAN relaxed the likeliest forms, and some that were built by rule, with the charge +4, +3, +2, +1, 0, −1 or −2. In each charge that it held, it also relaxed any new form among the lowest two that another learned potential found from those forms and 32 or more distortions. That search had two rounds, whose starts and forms are counted together, repeats included. The second had more and other distortions, and handed up to twice as many forms to r²SCAN. In the end each charge's Gaussian was moved across the layers from the defect's centre, by its fitted dipole over that charge and by 4 Å at most. The dipole was fitted again there, and that correction is the one used unless it gave a lower energy. The forms were then ranked again. HSE06 relaxed the lowest of them and further starts, with the charge +4, +3, +2, +1, 0, −1 or −2. Each charge's lowest state was then solved again, in every functional, with a free spin and a search for lower electronic states. A charge counts only if it stays at the defect. Its periodic images are removed by this study's own solution of Komsa and Pasquarello's model, with a Gaussian charge and a fitted dipole between layers of calculated permittivity, lined up at the far atoms. As a check, HSE06 relaxed each state again in a cell of twice the area, without that search. A layer's band edges are calculated apart, in the same functional on a k-mesh, and lined up by the potential at its inner atoms. They are the bulk material's, and lack a thin layer's confinement, though a monolayer's are those of the lone sheet. A crystal's have r²SCAN's shift from spin–orbit coupling, which nothing else has, and a glass's lie in the tails of its bands. No energy has vibrations or temperature.", "known_errors": "Against 10 measured levels of dangling bonds at Si and SiC under SiO₂, HSE06 was 0.58 eV off on average (28% of the gap). That failed our check, as it did no better between like cases than predicting no change. On Si its +1/0 levels were on average 0.31 eV too low (28%), and its 0/−1 levels 0.13 eV too high (12%). On SiC those of a C adatom over a second-layer C, which may not be the measured centre, were 2.01 eV too high (62%). Against 46 measured levels of main-group defects in bulk crystals, placed in the middle of such stacks' channels, HSE06 gave a value for 43, and was 0.13 eV off on average (7% of the gap). That missed our marks, but beat predicting no change between like cases. Against 24 measured levels of transition metals placed likewise, HSE06 was 0.18 eV off on average (13% of the gap). That passed our check. Against 9 measured levels in insulators, which are less surely assigned, HSE06 gave a value for 7, and was 0.54 eV off on average (8% of the insulator's calculated gap), mostly too low. That missed our marks, but beat predicting no change between like cases. Against 36 measured valence offsets at insulators, HSE06 was 0.73 eV off on average (36% of their size), mostly too low. That missed our marks, but beat predicting no change between like cases. HSE06's isotropic hyperfine couplings were a median of 22% from 9 measured ones. That missed our marks, but beat predicting no change between like cases. This stack's HSE06 barrier for holes from InP into amorphous HfO₂, as a mean over its interfaces, is 0.15 eV (8%) under one laboratory's measurement. This stack's HSE06 barrier for electrons from the valence edge of InP into amorphous HfO₂, as a mean over its interfaces, is 0.01 eV (0%) over one laboratory's measurement. A 4×4 k-mesh moved r²SCAN's formation energies of seven defects by up to 0.03 eV (about 1%) in a stack on Si that is 12 Å wide, and a Si vacancy's by 0.18 eV (about 5%) in one of 11 Å. The search for forms had one round unless the method says two, and it can miss a lower one, above all in a glass. After one round, a harder search put some charge over 0.1 eV lower in r²SCAN in 18 of 70 random defects, by 0.55 eV on average (19% of those formation energies) and up to 1.3. After two, a third round did so in 8 of 50 others, by 0.47 eV on average (23% of those formation energies) and up to 1.0. A state with fewer than two unpaired electrons had our DFT code's light search for lower electronic states, and its standard one lowered none of 180 such states. In 139 defects, VASP's r²SCAN levels on the same structures differed by 0.02 eV on average (0.8% of the first layer's HSE06 gap).", "notes": ["In HSE06 these atoms have left their sites in the clean stack, by up to 2.3 Å: in charge +4, +3 and +2, In222 and In4; in charge +1, In222. The energies and levels of such a charge include that rearrangement.", "In HSE06's charge +4, +3 and +2 the atoms that have moved or rebonded reach nearly or right across the cell, so that form may need its own periodic images. ", "In charge +1 it lies 2.3 Å into the InP from interface 2, the lower cation-terminated (001) face of InP under HfO₂."], "conventions": "Edges, levels and orbitals count from each functional's own valence edge of InP, where that layer comes nearest to the defect. A formation energy has the Fermi level there, and exchanges atoms with tetragonal In and black P. A solid element has its r²SCAN structure, a dense k-mesh, and no spin unless it's Cr, Mn, Fe, Co or Ni. A hybrid's energy for a metal is a doubtful zero, as the program often warned there of an unstable state, and its search lowered Co and Ni by 0.1 to 0.3 eV an atom. Atoms keep their numbers in the clean stack. The near atoms' places count from the defect's centre, with z across the layers. Each is at its periodic image nearest that, so a bond may cross the cell's edge. An IAO charge is an atom's charge in our DFT code's intrinsic atomic orbitals. A distortion includes any shift of whole layers against each other, which so small a cell can exaggerate.", "the_site_in_the_clean_stack_in_HSE06": {"atoms": [{"atom": "P12", "bonds_angstrom": ["In 2.545", "In 2.575", "In 2.595", "In 2.608"], "bond_angles_degrees": [95.8, 104.4, 106.4, 112.0, 117.2, 119.8], "iao_charge": -0.32}]}, "band_edges_eV": {"HSE06": {"InP": {"valence": 0.0, "conduction": 1.32}, "amorphous HfO₂": {"valence": -1.54, "conduction": 4.02}}, "HISS": {"InP": {"valence": 0.0, "conduction": 1.7}, "amorphous HfO₂": {"valence": -1.91, "conduction": 4.44}}, "TASK": {"InP": {"valence": 0.0, "conduction": 1.78}, "amorphous HfO₂": {"valence": -1.13, "conduction": 4.19}}, "r²SCAN": {"InP": {"valence": 0.0, "conduction": 1.0}, "amorphous HfO₂": {"valence": -1.1, "conduction": 3.35}}, "G₀W₀ from HSE06, in the bulk crystal, on HSE06's scale, with no like correction to the defect's levels": {"known_error": "G₀W₀'s edges aren't shown to be better than the hybrids'. It has no vertex terms or vibrations, its gap of Si is 1.41 eV, or 26% over the 1.12 measured at room temperature, and a start from r²SCAN made seven crystals' gaps 6 to 15% narrower.", "InP": {"valence": -0.57, "conduction": 0.9}}}, "lowest held charges as the Fermi level rises through the gap of InP": {"HSE06": ["+4", "0", "−1", "−2"], "HISS": ["+4", "0", "−2"], "TASK": ["+4", "+2", "0", "−1", "−2"], "r²SCAN": ["+4", "+2", "0", "−1", "−2"]}, "charge_transition_levels": [{"charges": "+4/+3", "eV": {"HSE06": 0.84, "HISS": 0.99, "TASK": 0.65, "r²SCAN": 0.52}, "against InP": {"in the gap": ["HSE06", "HISS", "TASK", "r²SCAN"]}, "in_HSE06": {"both_charges_can_be_the_lowest": false, "mass_weighted_distortion_angstrom_root_u": 6.5, "that without the shift of the whole InP against the rest": 5.7, "note": "The two charges differ in their bonds, so the distortion and any relaxation energy include that rebonding, which may have a barrier.", "from the edges of InP, eV": {"over_valence": 0.84, "under_conduction": 0.49}, "from the edges of amorphous HfO₂, eV": {"over_valence": 2.37, "under_conduction": 3.18}, "at the fixed atoms of charge +4": {"vertical_level_eV": 1.5, "relaxation_energy_eV": 0.66}, "at the fixed atoms of charge +3": {"vertical_level_eV": 0.06, "relaxation_energy_eV": 0.77}}}, {"charges": "+4/+2", "eV": {"HSE06": 0.74, "HISS": 0.96, "TASK": 0.49, "r²SCAN": 0.44}, "against InP": {"in the gap": ["HSE06", "HISS", "TASK", "r²SCAN"]}}, {"charges": "+4/0", "eV": {"HSE06": 0.73, "HISS": 0.84, "TASK": 0.65, "r²SCAN": 0.47}, "against InP": {"in the gap": ["HSE06", "HISS", "TASK", "r²SCAN"]}, "in_HSE06": {"both_charges_can_be_the_lowest": true, "mass_weighted_distortion_angstrom_root_u": 30.7, "note": "The two charges differ in their bonds, so the distortion and any relaxation energy include that rebonding, which may have a barrier.", "from the edges of InP, eV": {"over_valence": 0.73, "under_conduction": 0.6}, "from the edges of amorphous HfO₂, eV": {"over_valence": 2.26, "under_conduction": 3.29}}}, {"charges": "+3/+2", "eV": {"HSE06": 0.64, "HISS": 0.93, "TASK": 0.34, "r²SCAN": 0.36}, "against InP": {"in the gap": ["HSE06", "HISS", "TASK", "r²SCAN"]}, "in_HSE06": {"both_charges_can_be_the_lowest": false, "mass_weighted_distortion_angstrom_root_u": 13.3, "note": "The two charges differ in their bonds, so the distortion and any relaxation energy include that rebonding, which may have a barrier.", "from the edges of InP, eV": {"over_valence": 0.64, "under_conduction": 0.68}, "from the edges of amorphous HfO₂, eV": {"over_valence": 2.18, "under_conduction": 3.38}, "at the fixed atoms of charge +3": {"vertical_level_eV": 1.41, "relaxation_energy_eV": 0.77}}}, {"charges": "+2/+1", "eV": {"HISS": 0.76, "TASK": 1.15, "r²SCAN": 0.62}, "against InP": {"in the gap": ["HSE06", "HISS", "TASK", "r²SCAN"]}, "in_HSE06": {"both_charges_can_be_the_lowest": false, "mass_weighted_distortion_angstrom_root_u": 41.6, "note": "The two charges differ in their bonds, so the distortion and any relaxation energy include that rebonding, which may have a barrier.", "from the edges of InP, eV": {"under_conduction": 0.48}, "from the edges of amorphous HfO₂, eV": {"over_valence": 2.38, "under_conduction": 3.17}, "at the fixed atoms of charge +1": {"vertical_level_eV": 0.06, "relaxation_energy_eV": 0.79}}}, {"charges": "+2/0", "eV": {"HSE06": 0.71, "HISS": 0.73, "TASK": 0.81, "r²SCAN": 0.49}, "against InP": {"in the gap": ["HSE06", "HISS", "TASK", "r²SCAN"]}}, {"charges": "+1/0", "eV": {"HSE06": 0.58, "HISS": 0.69, "TASK": 0.48, "r²SCAN": 0.37}, "against InP": {"in the gap": ["HSE06", "HISS", "TASK", "r²SCAN"]}, "in_HSE06": {"both_charges_can_be_the_lowest": false, "mass_weighted_distortion_angstrom_root_u": 26.7, "that without the shift of the whole InP against the rest": 24.1, "note": "The two charges differ in their bonds, so the distortion and any relaxation energy include that rebonding, which may have a barrier.", "from the edges of InP, eV": {"over_valence": 0.58, "under_conduction": 0.74}, "from the edges of amorphous HfO₂, eV": {"over_valence": 2.12, "under_conduction": 3.44}, "at the fixed atoms of charge +1": {"vertical_level_eV": 1.07, "relaxation_energy_eV": 0.49}, "at the fixed atoms of charge 0": {"vertical_level_eV": 0.21, "relaxation_energy_eV": 0.37}, "eV in a cell of twice the area": 0.69}}, {"charges": "0/−1", "eV": {"HSE06": 1.07, "HISS": 1.31, "TASK": 0.93, "r²SCAN": 0.76}, "against InP": {"in the gap": ["HSE06", "HISS", "TASK", "r²SCAN"]}, "in_HSE06": {"both_charges_can_be_the_lowest": true, "note": "The two charges differ in their bonds, so the distortion and any relaxation energy include that rebonding, which may have a barrier.", "from the edges of InP, eV": {"over_valence": 1.07, "under_conduction": 0.25}, "from the edges of amorphous HfO₂, eV": {"over_valence": 2.61, "under_conduction": 2.95}, "at the fixed atoms of charge 0": {"vertical_level_eV": 1.9, "relaxation_energy_eV": 0.83}, "at the fixed atoms of charge −1": {"vertical_level_eV": 0.49, "relaxation_energy_eV": 0.58}, "eV in a cell of twice the area": 0.95}}, {"charges": "−1/−2", "eV": {"HSE06": 1.11, "HISS": 1.31, "TASK": 1.02, "r²SCAN": 0.88}, "against InP": {"in the gap": ["HSE06", "HISS", "TASK", "r²SCAN"]}, "in_HSE06": {"both_charges_can_be_the_lowest": true, "from the edges of InP, eV": {"over_valence": 1.11, "under_conduction": 0.21}, "from the edges of amorphous HfO₂, eV": {"over_valence": 2.64, "under_conduction": 2.91}, "at the fixed atoms of charge −1": {"vertical_level_eV": 1.45, "relaxation_energy_eV": 0.34}, "at the fixed atoms of charge −2": {"vertical_level_eV": 0.82, "relaxation_energy_eV": 0.29}, "eV in a cell of twice the area": 1.22}}], "U = E(q+1) + E(q−1) − 2E(q), in eV, by q": {"+3": {"HSE06": -0.19, "HISS": -0.06, "TASK": -0.32}, "+2": {"HSE06": 0.2, "HISS": -0.17, "TASK": 0.81, "r²SCAN": 0.26}, "+1": {"HSE06": -0.27, "HISS": -0.06, "TASK": -0.67, "r²SCAN": -0.25}, "0": {"HSE06": 0.49, "HISS": 0.62, "TASK": 0.45, "r²SCAN": 0.39}, "−1": {"HSE06": 0.04, "HISS": 0.0, "TASK": 0.09, "r²SCAN": 0.12}}, "charge_states": [{"charge": "+4", "formation_energy_eV": {"HSE06": -0.64, "HISS": -1.18}, "in_HSE06": {"net_spin_moment_mu_B": 0, "atoms": [{"atom": "In222", "bonds_angstrom": {"O108": 2.188, "O134": 2.196, "O190": 2.234, "In23": 2.979}, "bond_angles_degrees": [79.2, 80.0, 106.2, 110.4, 115.6, 133.9], "iao_charge": 0.7}, {"atom": "In4", "bonds_angstrom": {"O101": 2.027, "O108": 2.141, "O104": 2.262, "O158": 2.335, "P9": 2.526}, "iao_charge": 0.97, "iao_charge_in_the_clean_stack": 0.95}, {"atom": "O154", "bonds_angstrom": {"Hf130": 2.06, "Hf185": 2.119, "Hf204": 2.15}, "bond_angles_degrees": [103.4, 108.6, 129.3], "iao_charge": -0.77, "iao_charge_in_the_clean_stack": -0.79}, {"atom": "O190", "bonds_angstrom": {"In7": 2.217, "In222": 2.234, "Hf203": 2.239, "Hf204": 2.31}, "bond_angles_degrees": [85.3, 94.1, 100.4, 110.6, 132.4, 137.4], "iao_charge": -0.8, "iao_charge_in_the_clean_stack": -0.81}, {"atom": "O108", "bonds_angstrom": {"Hf205": 2.029, "In4": 2.141, "In222": 2.188}, "bond_angles_degrees": [107.4, 112.0, 137.0], "iao_charge": -0.8, "iao_charge_in_the_clean_stack": -0.8}, {"atom": "Hf130", "bonds_angstrom": {"O129": 2.001, "O154": 2.06, "O167": 2.092, "O139": 2.143, "O158": 2.226, "O121": 2.365}, "iao_charge": 1.62, "iao_charge_in_the_clean_stack": 1.61}, {"atom": "O134", "bonds_angstrom": {"Hf203": 2.017, "In5": 2.158, "In222": 2.196}, "bond_angles_degrees": [101.9, 105.6, 146.3], "iao_charge": -0.82, "iao_charge_in_the_clean_stack": -0.81}, {"atom": "Hf197", "bonds_angstrom": {"O122": 2.003, "O193": 2.011, "O121": 2.076, "O116": 2.249, "O167": 2.273, "O109": 2.386, "O120": 2.51, "O114": 2.668}, "iao_charge": 1.54, "iao_charge_in_the_clean_stack": 1.58}], "new_bonds_angstrom": {"In1–O171": 2.16, "In4–P9": 2.53, "In4–O104": 2.26, "In4–O158": 2.34, "In7–O190": 2.22, "In23–In222": 2.98, "O108–In222": 2.19, "O114–Hf197": 2.67, "O116–Hf197": 2.25, "O120–Hf218": 2.15, "O134–In222": 2.2, "O190–In222": 2.23}, "broken_bonds_angstrom": {"In4–O154": 3.3, "In4–O190": 4.59, "O108–Hf130": 3.06, "O134–Hf197": 3.75, "O171–Hf218": 3.11}, "largest_move_of_a_host_atom_angstrom": {"within 5 Å": 2.09, "beyond": 0.62}, "included_correction_for_periodic_images_eV": 0.6, "near_atoms_angstrom": {"In222": [0.0, -1.46, -0.58], "O190": [0.71, 0.14, -1.97], "In7": [1.07, 2.03, -0.88], "In23": [1.3, -1.48, 2.11], "O108": [-1.48, -2.74, -1.56], "O134": [1.3, -2.65, -1.89], "O102": [-0.39, 3.58, -1.15], "Hf203": [2.06, -1.24, -3.11], "O154": [-1.61, -0.24, -3.6], "O101": [-3.57, 0.17, -1.68], "In20": [-2.06, 1.89, 2.9], "In4": [-3.39, -1.81, -1.3], "O111": [1.28, 2.6, -2.87], "P15": [2.53, 3.16, 0.82], "Hf204": [0.11, 0.96, -4.05], "P13": [3.02, -2.96, 0.77], "P9": [-3.44, -2.77, 1.03], "O139": [0.5, -1.07, -4.6], "O138": [-1.07, 2.6, -3.83], "In5": [1.66, -4.5, -0.84], "Hf130": [-1.4, -2.07, -4.54], "Hf185": [-3.67, 0.2, -3.85], "Hf205": [-1.64, -4.69, -2.07], "O158": [-3.43, -2.02, -3.63], "O167": [-1.32, -4.09, -4.02], "O109": [0.26, -5.44, -2.47], "O104": [-5.38, -2.85, -1.61], "O120": [1.89, 4.86, -3.92], "O121": [0.23, -3.21, -5.82], "O122": [2.52, -4.37, -4.39], "Hf197": [0.64, -4.95, -4.77], "O129": [-1.87, -1.89, -6.47], "O116": [-0.54, 4.97, -5.02], "O114": [-1.48, -5.1, -6.37], "O193": [1.39, -5.7, -6.48]}}, "higher_forms_without_the_electronic_search": {"r²SCAN": [{"eV_higher": 1.37, "net_spin_moment_mu_B": 0, "new_bonds_angstrom": {"In1–O141": 2.3, "In7–O190": 2.17, "P15–In222": 2.55, "In20–In222": 2.84, "In23–In222": 2.92, "P31–In222": 2.84}, "broken_bonds_angstrom": {"In6–P15": 3.58, "O141–Hf219": 2.99}}, {"eV_higher": 1.4, "net_spin_moment_mu_B": 0, "new_bonds_angstrom": {"In1–O141": 2.31, "In1–O171": 2.38, "In4–In222": 3.2, "In7–O190": 2.22, "P9–In222": 2.61, "In20–In222": 3.06, "In23–In222": 3.14}, "broken_bonds_angstrom": {"O141–Hf219": 2.95}}]}}, {"charge": "+3", "formation_energy_eV": {"HSE06": 0.19, "HISS": -0.19}, "in_HSE06": {"net_spin_moment_mu_B": 1, "atoms": [{"atom": "In222", "bonds_angstrom": {"O190": 2.171, "O108": 2.2, "O134": 2.228, "In23": 2.95}, "bond_angles_degrees": [77.4, 79.0, 104.6, 105.9, 119.9, 135.4], "iao_charge": 0.69}, {"atom": "In7", "bonds_angstrom": {"O102": 2.178, "O111": 2.207, "P15": 2.615}, "bond_angles_degrees": [73.9, 98.0, 108.8], "iao_charge": 0.63, "iao_charge_in_the_clean_stack": 0.8}, {"atom": "In4", "bonds_angstrom": {"O101": 2.026, "O108": 2.137, "O104": 2.267, "O158": 2.336, "P9": 2.529}, "iao_charge": 0.97, "iao_charge_in_the_clean_stack": 0.95}, {"atom": "O154", "bonds_angstrom": {"Hf130": 2.052, "Hf185": 2.119, "Hf204": 2.136}, "bond_angles_degrees": [103.9, 108.5, 131.0], "iao_charge": -0.76, "iao_charge_in_the_clean_stack": -0.79}, {"atom": "O190", "bonds_angstrom": {"Hf203": 2.091, "Hf204": 2.157, "In222": 2.171}, "bond_angles_degrees": [92.5, 98.6, 144.1], "iao_charge": -0.78, "iao_charge_in_the_clean_stack": -0.81}, {"atom": "O108", "bonds_angstrom": {"Hf205": 2.029, "In4": 2.137, "In222": 2.2}, "bond_angles_degrees": [107.0, 113.2, 135.4], "iao_charge": -0.8, "iao_charge_in_the_clean_stack": -0.8}, {"atom": "Hf130", "bonds_angstrom": {"O129": 1.999, "O154": 2.052, "O167": 2.089, "O139": 2.133, "O158": 2.226, "O121": 2.411}, "iao_charge": 1.62, "iao_charge_in_the_clean_stack": 1.61}, {"atom": "O134", "bonds_angstrom": {"Hf203": 2.011, "In5": 2.117, "In222": 2.228}, "bond_angles_degrees": [99.1, 106.0, 148.1], "iao_charge": -0.81, "iao_charge_in_the_clean_stack": -0.81}], "new_bonds_angstrom": {"In1–O171": 2.17, "In4–P9": 2.53, "In4–O104": 2.27, "In4–O158": 2.34, "In23–In222": 2.95, "O108–In222": 2.2, "O114–Hf197": 2.7, "O116–Hf197": 2.23, "O120–Hf218": 2.15, "O134–In222": 2.23, "O190–In222": 2.17}, "broken_bonds_angstrom": {"In4–O154": 3.25, "In4–O190": 4.47, "O108–Hf130": 3.0, "O134–Hf197": 3.69, "O171–Hf218": 3.14}, "largest_move_of_a_host_atom_angstrom": {"within 5 Å": 2.08, "beyond": 0.63}, "hirshfeld_spins": {"In7": 0.42, "P15": 0.18}, "hyperfine_couplings_MHz": [{"atom": "In7", "isotope": "In-115", "isotropic": 5526.4, "principal_values": [5434.4, 5451.4, 5693.3]}, {"atom": "P15", "isotope": "P-31", "isotropic": 291.7, "principal_values": [218.1, 220.5, 436.4]}, {"atom": "In222", "isotope": "In-115", "isotropic": 285.8, "principal_values": [272.2, 276.4, 308.6]}, {"atom": "O190", "isotope": "O-17", "isotropic": -50.2, "principal_values": [-65.8, -42.4, -42.3]}], "localised_orbitals": [{"eV": 0.2, "spin": "up", "filling": 1.0, "share_on_the_near_atoms": 0.53, "largest_shares": {"In7": 0.34, "P15": 0.18, "In222": 0.06, "O190": 0.05}}, {"eV": 1.34, "spin": "down", "filling": 0.0, "share_on_the_near_atoms": 0.49, "largest_shares": {"In7": 0.31, "P15": 0.14, "In20": 0.07, "In222": 0.05}}], "near_atoms_angstrom": {"In222": [0.02, -1.48, -0.62], "O190": [0.67, -0.08, -2.14], "In7": [2.05, -0.65], "In23": [1.29, -1.46, 2.04], "O108": [-1.49, -2.73, -1.62], "O134": [1.32, -2.75, -1.91], "O111": [1.23, 2.52, -2.77], "O102": [-0.42, 3.76, -1.13], "Hf203": [2.04, -1.32, -3.13], "In20": [-1.99, 1.93, 2.84], "O154": [-1.65, -0.26, -3.62], "O101": [-3.6, 0.19, -1.7], "In4": [-3.38, -1.79, -1.33], "Hf204": [0.1, 0.91, -3.97], "P15": [2.61, 3.31, 0.82], "P13": [3.04, -2.95, 0.78], "P9": [-3.4, -2.72, 1.02], "O138": [-1.09, 2.57, -3.81], "O139": [0.47, -1.1, -4.66], "In5": [1.67, -4.52, -0.81], "Hf130": [-1.43, -2.08, -4.55], "Hf185": [-3.71, 0.19, -3.87], "Hf205": [-1.64, -4.7, -2.11], "O158": [-3.46, -2.03, -3.65], "O167": [-1.34, -4.1, -4.06], "O104": [-5.37, -2.85, -1.61], "O121": [0.21, -3.26, -5.87], "O129": [-1.89, -1.91, -6.49]}}, "higher_forms_without_the_electronic_search": {"r²SCAN": [{"eV_higher": 0.79, "net_spin_moment_mu_B": 1, "new_bonds_angstrom": {"In1–O141": 2.33, "In1–O171": 2.43, "In4–In222": 2.85, "In7–O190": 2.22, "P9–In222": 2.62, "In20–In222": 3.06, "In23–In222": 3.08}, "broken_bonds_angstrom": {"O141–Hf219": 2.95}}, {"eV_higher": 0.86, "net_spin_moment_mu_B": 1, "new_bonds_angstrom": {"In1–O141": 2.33, "In4–P9": 2.62, "In7–In222": 2.86, "In23–In222": 2.9, "O162–Hf185": 2.8, "O190–In222": 2.07}, "broken_bonds_angstrom": {"In4–O190": 3.38, "O141–Hf219": 2.96}}]}}, {"charge": "+2", "formation_energy_eV": {"HSE06": 0.83, "HISS": 0.74, "r²SCAN": 1.21}, "in_HSE06": {"net_spin_moment_mu_B": 0, "atoms": [{"atom": "In222", "bonds_angstrom": {"O190": 2.181, "O108": 2.205, "O134": 2.242, "In23": 2.953}, "bond_angles_degrees": [77.8, 78.7, 101.3, 105.6, 116.4, 142.2], "iao_charge": 0.66}, {"atom": "In4", "bonds_angstrom": {"O101": 2.025, "O108": 2.147, "O104": 2.272, "O158": 2.353, "P9": 2.522}, "iao_charge": 0.96, "iao_charge_in_the_clean_stack": 0.95}, {"atom": "O154", "bonds_angstrom": {"Hf130": 2.058, "Hf185": 2.122, "Hf204": 2.129}, "bond_angles_degrees": [103.8, 109.2, 131.4], "iao_charge": -0.76, "iao_charge_in_the_clean_stack": -0.79}, {"atom": "O190", "bonds_angstrom": {"Hf203": 2.098, "Hf204": 2.163, "In222": 2.181}, "bond_angles_degrees": [91.8, 97.8, 143.3], "iao_charge": -0.78, "iao_charge_in_the_clean_stack": -0.81}, {"atom": "O134", "bonds_angstrom": {"Hf203": 2.004, "In5": 2.113, "In222": 2.242}, "bond_angles_degrees": [98.7, 103.5, 148.9], "iao_charge": -0.81, "iao_charge_in_the_clean_stack": -0.81}, {"atom": "Hf197", "bonds_angstrom": {"O122": 2.01, "O193": 2.027, "O121": 2.084, "O116": 2.233, "O167": 2.269, "O109": 2.281, "O120": 2.569, "O114": 2.717}, "iao_charge": 1.54, "iao_charge_in_the_clean_stack": 1.58}, {"atom": "O171", "bonds_angstrom": {"Hf184": 1.963, "In1": 2.188, "In6": 2.295}, "bond_angles_degrees": [101.0, 106.5, 121.4], "iao_charge": -0.8, "iao_charge_in_the_clean_stack": -0.78}, {"atom": "Hf218", "bonds_angstrom": {"O103": 1.953, "O164": 2.011, "O127": 2.039, "O122": 2.092, "O120": 2.161}, "iao_charge": 1.59, "iao_charge_in_the_clean_stack": 1.58}], "new_bonds_angstrom": {"In1–O171": 2.19, "In4–P9": 2.52, "In4–O104": 2.27, "In4–O158": 2.35, "In7–In20": 3.19, "In23–In222": 2.95, "O108–In222": 2.21, "O114–Hf197": 2.72, "O116–Hf197": 2.23, "O120–Hf218": 2.16, "O134–In222": 2.24, "O190–In222": 2.18}, "broken_bonds_angstrom": {"In4–O154": 3.19, "In4–O190": 4.42, "O134–Hf197": 3.67, "O171–Hf218": 3.12}, "largest_move_of_a_host_atom_angstrom": {"within 5 Å": 2.08, "beyond": 0.65}, "included_correction_for_periodic_images_eV": 0.18, "near_atoms_angstrom": {"In222": [-0.02, -1.56, -0.57], "O190": [0.64, -0.09, -2.04], "In7": [0.57, 2.09, -0.37], "In23": [1.32, -1.49, 2.06], "In20": [-1.42, 1.68, 2.1], "O108": [-1.5, -2.71, -1.74], "O134": [1.31, -2.78, -1.9], "O111": [1.15, 2.5, -2.7], "Hf203": [2.01, -1.31, -3.07], "O154": [-1.69, -0.25, -3.57], "Hf204": [0.07, 0.92, -3.87], "O102": [-0.49, 3.81, -1.09], "O101": [-3.65, 0.21, -1.71], "In4": [-3.39, -1.76, -1.33], "P15": [2.59, 3.27, 0.77], "P13": [3.08, -2.94, 0.79], "P9": [-3.38, -2.72, 1.0], "O138": [-1.15, 2.57, -3.77], "In5": [1.69, -4.52, -0.75], "Hf130": [-1.45, -2.08, -4.49], "Hf185": [-3.74, 0.2, -3.88], "O158": [-3.5, -2.02, -3.67], "O167": [-1.39, -4.14, -4.08], "O109": [0.22, -5.45, -2.54], "O104": [-5.37, -2.84, -1.61], "O120": [1.86, 4.77, -3.84], "In6": [4.52, 4.68, -0.34], "In1": [-4.87, -4.49, -0.09], "O121": [0.2, -3.26, -5.82], "O103": [3.22, -5.73, -1.5], "O122": [2.5, -4.45, -4.41], "Hf184": [-4.08, 5.01, -2.17], "O164": [4.39, 4.06, -3.44], "Hf197": [0.6, -5.0, -4.74], "O116": [-0.57, 4.93, -5.02], "Hf218": [3.63, -5.89, -3.4], "O127": [5.03, -4.55, -4.02], "O114": [-1.55, -5.15, -6.4], "O171": [-5.71, -5.94, -1.5], "O193": [1.36, -5.76, -6.46]}}, "higher_forms_without_the_electronic_search": {"HSE06": [{"eV_higher": 0.12, "net_spin_moment_mu_B": 0, "new_bonds_angstrom": {"In1–O171": 2.17, "In4–P9": 2.51, "In4–O104": 2.25, "In4–O158": 2.45, "In7–O190": 2.23, "In20–In23": 2.88, "In23–In222": 3.01, "O108–In222": 2.26, "O114–Hf197": 2.75, "O116–Hf197": 2.27, "O120–Hf218": 2.16, "O134–In222": 2.22, "O190–In222": 2.33}, "broken_bonds_angstrom": {"In4–O154": 3.32, "In4–O190": 4.6, "P13–In23": 3.71, "O108–Hf130": 2.88, "O134–Hf197": 3.62, "O171–Hf218": 3.05}}], "r²SCAN": [{"net_spin_moment_mu_B": 0, "new_bonds_angstrom": {"In1–O171": 2.2, "In4–P9": 2.51, "In4–O104": 2.26, "In4–O158": 2.45, "In7–O190": 2.23, "In20–In23": 2.88, "In23–In222": 3.0, "O108–In222": 2.26, "O114–Hf197": 2.74, "O116–Hf197": 2.31, "O120–Hf218": 2.17, "O134–In222": 2.23, "O190–In222": 2.31}, "broken_bonds_angstrom": {"In4–O154": 3.29, "In4–O190": 4.59, "P13–In23": 3.69, "O134–Hf197": 3.59, "O171–Hf218": 3.0}}, {"eV_higher": 0.39, "net_spin_moment_mu_B": 0, "new_bonds_angstrom": {"In1–O141": 2.34, "In4–In222": 2.69, "In7–O190": 2.21, "P9–In222": 2.68, "In20–In222": 3.1, "In23–In222": 2.89}, "broken_bonds_angstrom": {"O141–Hf219": 2.96}}, {"eV_higher": 0.45, "net_spin_moment_mu_B": 0, "new_bonds_angstrom": {"In1–O171": 2.2, "In4–P9": 2.53, "In4–O104": 2.34, "In4–O158": 2.36, "In7–In222": 2.75, "In23–In222": 2.86, "O116–Hf197": 2.3, "O120–Hf218": 2.17, "O190–In222": 2.11}, "broken_bonds_angstrom": {"In4–O154": 3.08, "In4–O190": 4.28, "O134–Hf197": 3.25, "O171–Hf218": 3.11}}, {"eV_higher": 0.56, "net_spin_moment_mu_B": 0, "new_bonds_angstrom": {"In1–O141": 2.37, "In4–P9": 2.63, "In4–In222": 2.78, "In7–In222": 2.74, "In23–In222": 3.08, "O190–In222": 2.11}, "broken_bonds_angstrom": {"In4–O190": 3.18, "O141–Hf219": 2.89}}, {"eV_higher": 0.6, "net_spin_moment_mu_B": 0, "new_bonds_angstrom": {"In1–O171": 2.43, "In4–P9": 2.57, "In4–In222": 2.76, "In7–In222": 2.75, "In23–In222": 3.13, "O190–In222": 2.09}, "broken_bonds_angstrom": {"In4–O154": 2.79, "In4–O190": 3.33}}]}}, {"charge": "+1", "formation_energy_eV": {"HSE06": 1.68, "HISS": 1.5, "r²SCAN": 1.83}, "in_HSE06": {"net_spin_moment_mu_B": 1, "atoms": [{"atom": "In222", "bonds_angstrom": {"In4": 2.661, "P9": 2.757, "In23": 2.829, "In20": 2.865}, "bond_angles_degrees": [84.1, 100.4, 112.2, 112.7, 120.0, 126.7], "iao_charge": -0.08}], "new_bonds_angstrom": {"In4–In222": 2.66, "In7–O190": 2.2, "P9–In222": 2.76, "In20–In222": 2.87, "In23–In222": 2.83}, "largest_move_of_a_host_atom_angstrom": {"within 5 Å": 0.39, "beyond": 0.34}, "hirshfeld_spins": {"In222": 0.25, "In23": 0.13, "P13": 0.09}, "hyperfine_couplings_MHz": [{"atom": "In23", "isotope": "In-115", "isotropic": 694.6, "principal_values": [637.5, 645.9, 800.4]}, {"atom": "In20", "isotope": "In-115", "isotropic": 610.5, "principal_values": [532.4, 539.1, 760.2]}, {"atom": "In222", "isotope": "In-115", "isotropic": -213.1, "principal_values": [-346.1, -337.1, 44.0]}, {"atom": "P13", "isotope": "P-31", "isotropic": 117.5, "principal_values": [81.5, 82.9, 188.1]}], "localised_orbitals": [{"eV": -0.15, "spin": "up", "filling": 1.0, "share_on_the_near_atoms": 0.77, "largest_shares": {"In222": 0.18, "In4": 0.18, "P9": 0.07, "O101": 0.06}}, {"eV": -0.05, "spin": "down", "filling": 1.0, "share_on_the_near_atoms": 0.78, "largest_shares": {"In222": 0.19, "In4": 0.18, "O101": 0.06, "In23": 0.06}}, {"spin": "up", "filling": 1.0, "share_on_the_near_atoms": 0.75, "largest_shares": {"In222": 0.22, "In20": 0.12, "In23": 0.11, "P13": 0.09}}, {"eV": 0.97, "spin": "down", "filling": 0.0, "share_on_the_near_atoms": 0.79, "largest_shares": {"In222": 0.22, "In20": 0.15, "In23": 0.12, "P13": 0.08}}, {"eV": 1.46, "spin": "up", "filling": 0.0, "share_on_the_near_atoms": 0.47, "largest_shares": {"In7": 0.2, "In222": 0.09, "P15": 0.09, "In1": 0.06}}, {"eV": 1.5, "spin": "down", "filling": 0.0, "share_on_the_near_atoms": 0.47, "largest_shares": {"In7": 0.2, "P15": 0.09, "In222": 0.08, "O190": 0.06}}], "included_correction_for_periodic_images_eV": 0.06, "near_atoms_angstrom": {"In222": [-1.15, -0.64, 1.05], "O190": [0.64, 0.1, -2.1], "In4": [-1.61, -0.61, -1.57], "In7": [0.99, 1.93, -0.95], "In23": [1.24, -1.44, 2.34], "In20": [-1.86, 1.63, 2.66], "O102": [-0.45, 3.49, -1.13], "O108": [-1.4, -2.66, -2.23], "Hf203": [1.91, -1.34, -3.07], "P15": [2.4, 3.02, 0.9], "O101": [-3.55, 0.24, -1.87], "O154": [-1.64, -0.25, -3.66], "P13": [2.81, -2.82, 0.67], "O111": [1.34, 2.63, -2.87], "P9": [-3.08, -2.6, 1.09], "Hf204": [0.23, 0.94, -4.2], "O138": [-1.06, 2.45, -3.77]}}, "change of HSE06's formation energy in a cell of twice the area, eV": -0.05, "higher_forms_without_the_electronic_search": {"HSE06": [{"eV_higher": 0.04, "net_spin_moment_mu_B": 1, "new_bonds_angstrom": {"In1–O171": 2.47, "In4–P9": 2.59, "In4–In222": 2.7, "In7–In222": 2.7, "In23–In222": 2.93, "O190–In222": 2.15}, "broken_bonds_angstrom": {"In4–O154": 2.8, "In4–O190": 3.33}}], "r²SCAN": [{"eV_higher": 0.03, "net_spin_moment_mu_B": 1, "new_bonds_angstrom": {"In4–P9": 2.66, "In4–In222": 2.72, "In7–In222": 2.69, "In23–In222": 2.87, "O190–In222": 2.17}, "broken_bonds_angstrom": {"In4–O190": 3.18}}, {"eV_higher": 0.25, "net_spin_moment_mu_B": 1, "new_bonds_angstrom": {"In1–O171": 2.2, "In4–P9": 2.52, "In4–O104": 2.28, "In4–O158": 2.41, "In20–In23": 2.89, "In23–In222": 3.0, "O108–In222": 2.28, "O114–Hf197": 2.76, "O116–Hf197": 2.31, "O120–Hf218": 2.16, "O134–In222": 2.27, "O190–In222": 2.22}, "broken_bonds_angstrom": {"In4–O154": 3.2, "In4–O190": 4.46, "In5–O109": 2.74, "P13–In23": 3.6, "O134–Hf197": 3.61, "O171–Hf218": 3.09}}, {"eV_higher": 0.56, "net_spin_moment_mu_B": 1, "new_bonds_angstrom": {"In4–P9": 2.54, "In4–O104": 2.37, "In4–O158": 2.42, "In7–In222": 2.7, "In23–In222": 2.78, "O190–In222": 2.16}, "broken_bonds_angstrom": {"In4–O154": 3.01, "In4–O190": 4.1}}]}}, {"charge": "0", "formation_energy_eV": {"HSE06": 2.26, "HISS": 2.2, "r²SCAN": 2.19}, "in_HSE06": {"net_spin_moment_mu_B": 0, "atoms": [{"atom": "In222", "bonds_angstrom": {"O190": 2.257, "In4": 2.648, "In7": 2.664, "In23": 2.752}, "bond_angles_degrees": [79.1, 79.6, 113.4, 120.5, 122.2, 123.9], "iao_charge": -0.05}, {"atom": "In4", "bonds_angstrom": {"O101": 2.072, "O108": 2.139, "O154": 2.48, "In222": 2.648, "P9": 2.73}, "iao_charge": 0.71, "iao_charge_in_the_clean_stack": 0.95}, {"atom": "O190", "bonds_angstrom": {"Hf203": 1.972, "Hf204": 2.164, "In222": 2.257}, "bond_angles_degrees": [94.1, 127.7, 138.2], "iao_charge": -0.76, "iao_charge_in_the_clean_stack": -0.81}], "new_bonds_angstrom": {"In4–P9": 2.73, "In4–In222": 2.65, "In7–In222": 2.66, "In23–In222": 2.75, "O190–In222": 2.26}, "broken_bonds_angstrom": {"In4–O190": 3.14}, "largest_move_of_a_host_atom_angstrom": {"within 5 Å": 0.67, "beyond": 0.22}, "localised_orbitals": [{"eV": 0.19, "spin": "both", "filling": 1.0, "share_on_the_near_atoms": 0.78, "largest_shares": {"In222": 0.2, "In7": 0.14, "In4": 0.13, "P15": 0.1}}, {"eV": 0.31, "spin": "both", "filling": 1.0, "share_on_the_near_atoms": 0.71, "largest_shares": {"In222": 0.19, "In23": 0.17, "P13": 0.1, "In4": 0.07}}], "included_correction_for_periodic_images_eV": -0.01, "near_atoms_angstrom": {"In222": [0.0, 0.0, 0.0], "O190": [0.71, -0.28, -2.12], "In4": [-2.17, -1.01, -1.13], "In7": [0.94, 2.44, -0.52], "In23": [1.29, -1.26, 2.08], "O108": [-1.53, -2.77, -2.17], "O154": [-1.69, -3.46], "O111": [1.21, 2.52, -2.69], "Hf203": [1.94, -1.45, -3.12], "In20": [-1.99, 1.98, 2.8], "Hf204": [0.11, 0.83, -3.88], "O102": [-0.47, 3.89, -1.07], "P13": [2.88, -2.89, 0.64], "P9": [-3.22, -2.53, 0.88], "O101": [-3.79, 0.09, -1.8], "P15": [2.65, 3.5, 1.02], "O138": [-1.17, 2.42, -3.67]}}, "change of HSE06's formation energy in a cell of twice the area, eV": 0.06, "higher_forms_without_the_electronic_search": {"HSE06": [{"eV_higher": 0.14, "net_spin_moment_mu_B": 0, "new_bonds_angstrom": {"In4–In222": 2.65, "In7–O190": 2.21, "P9–In222": 2.9, "In20–In222": 2.72, "In23–In222": 2.71}}], "r²SCAN": [{"eV_higher": 0.12, "net_spin_moment_mu_B": 0, "new_bonds_angstrom": {"In4–In222": 2.69, "In7–O190": 2.29, "In20–In222": 2.71, "In23–In222": 2.7}}, {"eV_higher": 0.14, "net_spin_moment_mu_B": 2, "new_bonds_angstrom": {"In4–In222": 2.73, "In7–In222": 2.86, "In20–In222": 2.81, "In23–In222": 2.76}}, {"eV_higher": 0.73, "net_spin_moment_mu_B": 0, "new_bonds_angstrom": {"In1–O171": 2.4, "In4–P9": 2.51, "In4–O104": 2.4, "In7–In222": 2.85, "P13–In222": 2.87, "In20–In23": 2.84, "In23–In222": 2.73, "O190–In222": 2.11}, "broken_bonds_angstrom": {"In4–O154": 3.03, "In4–O190": 4.09, "P13–In23": 4.12}}]}}, {"charge": "−1", "formation_energy_eV": {"HSE06": 3.33, "HISS": 3.5, "r²SCAN": 2.95}, "in_HSE06": {"net_spin_moment_mu_B": 1, "atoms": [{"atom": "In222", "bonds_angstrom": {"In4": 2.666, "In23": 2.719, "In7": 2.73, "In20": 2.859}, "bond_angles_degrees": [95.8, 98.0, 101.5, 114.7, 118.3, 125.1], "iao_charge": -0.27}], "new_bonds_angstrom": {"In4–In222": 2.67, "In7–In222": 2.73, "In20–In222": 2.86, "In23–In222": 2.72}, "largest_move_of_a_host_atom_angstrom": {"within 5 Å": 0.24, "beyond": 0.18}, "hirshfeld_spins": {"In222": 0.24, "In20": 0.21, "P13": 0.07, "In23": 0.07}, "hyperfine_couplings_MHz": [{"atom": "In20", "isotope": "In-115", "isotropic": 1076.2, "principal_values": [979.8, 984.4, 1264.3]}, {"atom": "In7", "isotope": "In-115", "isotropic": 613.1, "principal_values": [589.3, 596.0, 654.1]}, {"atom": "In23", "isotope": "In-115", "isotropic": 368.6, "principal_values": [338.5, 347.2, 420.2]}, {"atom": "In222", "isotope": "In-115", "isotropic": -105.7, "principal_values": [-228.4, -223.5, 134.8]}], "localised_orbitals": [{"eV": 0.29, "spin": "down", "filling": 1.0, "share_on_the_near_atoms": 0.78, "largest_shares": {"In222": 0.2, "In23": 0.11, "In4": 0.1, "O190": 0.05}}, {"eV": 0.44, "spin": "up", "filling": 1.0, "share_on_the_near_atoms": 0.73, "largest_shares": {"In222": 0.2, "In20": 0.11, "P13": 0.07, "In23": 0.06}}, {"eV": 0.57, "spin": "up", "filling": 1.0, "share_on_the_near_atoms": 0.77, "largest_shares": {"In222": 0.2, "In7": 0.12, "P15": 0.09, "In20": 0.07}}, {"eV": 0.59, "spin": "down", "filling": 1.0, "share_on_the_near_atoms": 0.75, "largest_shares": {"In222": 0.19, "In7": 0.14, "P15": 0.1, "In4": 0.09}}, {"eV": 1.34, "spin": "down", "filling": 0.0, "share_on_the_near_atoms": 0.78, "largest_shares": {"In222": 0.21, "In20": 0.19, "In23": 0.07, "P13": 0.06}}], "included_correction_for_periodic_images_eV": 0.04, "near_atoms_angstrom": {"In222": [-0.36, 0.15, 0.69], "O190": [0.59, -0.23, -2.26], "In4": [-1.75, -0.81, -1.38], "In7": [0.86, 2.22, -0.6], "In23": [1.28, -1.32, 2.28], "In20": [-1.73, 1.76, 2.61], "O108": [-1.46, -2.74, -2.23], "O111": [1.23, 2.53, -2.72], "Hf203": [1.89, -1.43, -3.12], "O154": [-1.7, -0.34, -3.57], "O102": [-0.48, 3.81, -1.09], "O101": [-3.6, 0.18, -1.82], "P13": [2.81, -2.83, 0.67], "P9": [-3.1, -2.46, 0.87], "Hf204": [0.13, 0.83, -4.01], "P15": [2.57, 3.38, 0.99], "O138": [-1.15, 2.41, -3.7]}}, "change of HSE06's formation energy in a cell of twice the area, eV": -0.06}, {"charge": "−2", "formation_energy_eV": {"HSE06": 4.44, "HISS": 4.81, "r²SCAN": 3.83}, "in_HSE06": {"net_spin_moment_mu_B": 0, "atoms": [{"atom": "In222", "bonds_angstrom": {"In4": 2.665, "In23": 2.668, "In20": 2.697, "In7": 2.71}, "bond_angles_degrees": [95.9, 99.6, 106.9, 110.4, 118.7, 122.0], "iao_charge": -0.4}], "new_bonds_angstrom": {"In4–In222": 2.67, "In7–In222": 2.71, "In20–In222": 2.7, "In23–In222": 2.67}, "largest_move_of_a_host_atom_angstrom": {"within 5 Å": 0.22, "beyond": 0.28}, "localised_orbitals": [{"eV": 0.5, "spin": "both", "filling": 1.0, "share_on_the_near_atoms": 0.8, "largest_shares": {"In222": 0.19, "In4": 0.12, "In23": 0.08, "O190": 0.06}}, {"eV": 0.81, "spin": "both", "filling": 1.0, "share_on_the_near_atoms": 0.77, "largest_shares": {"In222": 0.19, "In7": 0.1, "In4": 0.07, "P15": 0.06}}, {"eV": 0.92, "spin": "both", "filling": 1.0, "share_on_the_near_atoms": 0.79, "largest_shares": {"In222": 0.2, "In20": 0.11, "In7": 0.1, "In23": 0.06}}], "included_correction_for_periodic_images_eV": 0.2, "near_atoms_angstrom": {"In222": [-0.41, 0.18, 0.75], "In4": [-1.71, -0.79, -1.36], "O190": [0.59, -0.25, -2.3], "In7": [0.9, 2.13, -0.59], "In23": [1.32, -1.3, 2.15], "In20": [-1.76, 1.69, 2.53], "O108": [-1.47, -2.74, -2.23], "O111": [1.26, 2.52, -2.73], "Hf203": [1.9, -1.45, -3.13], "O102": [-0.45, 3.78, -1.07], "O154": [-1.69, -0.35, -3.59], "O101": [-3.58, 0.2, -1.82], "P9": [-3.1, -2.43, 0.89], "P13": [2.86, -2.87, 0.65], "Hf204": [0.15, 0.81, -4.02], "P15": [2.55, 3.4, 1.03], "O138": [-1.12, 2.4, -3.7]}}, "change of HSE06's formation energy in a cell of twice the area, eV": 0.05}], "to_add_to_HSE06's_formation_energies_eV": {"with P from InP that is in equilibrium with the element In": -0.67, "with In from InP that is in equilibrium with the element P": 0.67}, "agreement_of_the_functionals": {"formation_energies_of_one_sign": "5 of 7"}, "run_times": ["r²SCAN relaxation in our DFT code (221 atoms): 172 s on 16 vCPUs (AMD EPYC).", "search of the defect's forms with the learned potential PET-MAD, 2 runs (221 atoms): 108 to 263 s each on 16 vCPUs (AMD EPYC, Intel Xeon).", "r²SCAN single point with a search for lower states in our DFT code (221 atoms): 195 s on 32 vCPUs (AMD EPYC).", "r²SCAN rough single points on the proposed forms in our DFT code, 4 runs (221 atoms): 192 to 255 s each on 16 vCPUs (AMD EPYC 9755, Intel Xeon 6975P-C).", "r²SCAN relaxation in our DFT code, 53 runs (221 atoms): 13 to 43 s each on one H100.", "relaxations with a learned potential, and not DFT, 14 runs (221 atoms): 6 to 15 s each on one shared H100.", "r²SCAN single point with a search for lower states in our DFT code, 7 runs (221 atoms): 18 to 28 s each on one H100.", "HSE06 relaxation in our DFT code (221 atoms): 416 s on 32 vCPUs (AMD EPYC).", "HSE06 single point with a search for lower states in our DFT code (221 atoms): 71 s on one H200.", "HSE06 relaxation in our DFT code, 19 runs (221 to 442 atoms): 23 to 198 s each on one H100.", "HSE06 single point with a search for lower states in our DFT code, 17 runs (221 atoms): 62 to 221 s each on one H100.", "HISS single point with a search for lower states in our DFT code, 7 runs (221 atoms): 76 to 104 s each on one H100.", "HISS single point with a search for lower states in our DFT code (221 atoms): 102 s on one H200.", "TASK single point with a search for lower states in our DFT code, 7 runs (221 atoms): 18 to 31 s each on one H100.", "TASK single point with a search for lower states in our DFT code (221 atoms): 180 s on 32 vCPUs (AMD EPYC)."]}